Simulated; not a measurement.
{"formula": "YWN3", "space_group": "C2/c", "property": "point defect", "of": {"defect": "N vacancy", "site": ["N", "8f", 0.133, 0.2417, 0.154]}, "method": {"name": "HSE06 supercell at one k-point, with the atoms held where r²SCAN left them after a search in PBEsol, and corrected for its size", "program": "VASP 6.6.1, with our DFT code for the band gap and the permittivities, and pydefect 0.10.1 for the correction", "known_error": "Seven anion vacancies' levels were 0.5 eV from measured ones on average."}, "notes": ["The remaining notes are on the crystal's structure and ground state.", "The gap in r²SCAN is typically 20 to 30% too narrow, by our tests."], "caution": "Some of these results are doubtful; see the notes after them.", "values": {"host_band_gap_eV": 3.38, "stable_charges": [2, 1, 0], "further_charges_may_be_stable": true, "transition_levels": [{"charges": "+2/+1", "above_valence_band_eV": 0.93, "below_conduction_band_eV": 2.45}, {"charges": "+1/0", "above_valence_band_eV": 2.62, "below_conduction_band_eV": 0.75}]}, "structure": {"cell": {"a": 10.997, "b": 9.484, "c": 6.237, "beta": 111.24}, "sites": [["Y", "4e", 0, 0.0893, 0.25], ["Y", "4e", 0, 0.7059, 0.25], ["W", "8f", 0.2091, 0.4093, 0.2321], ["N", "8f", 0.1112, 0.1097, 0.6535], ["N", "8f", 0.133, 0.2417, 0.154], ["N", "8f", 0.143, 0.5011, 0.4436]], "relaxed_in": "r²SCAN", "starting_structure": "a calculated one from the Materials Project"}, "ground_state": {"method": "r²SCAN", "program": "our DFT code", "energy_above_hull_meV_per_atom": 14, "magnetic_order": "none"}, "notes_on_the_results": {"notes": ["Charges from +3 to −1 were calculated, in a supercell of 60 atoms whose images lie 9.5 Å apart. There, at one mean-value k-point, away from Γ, VASP relaxed ten defect structures with PBEsol, and then, with r²SCAN, the best at each charge that the defect held. A relaxation stops, often at its first step in the second functional, once it is predicted to gain under 4 meV more in the first or 8 meV in the second, and that gain is counted. One that runs out of steps may have up to 50 meV left. The size correction (after Kumagai and Oba) uses a static permittivity of 13.3 to 17.0 by axis. Of three sites it is on the one that is lowest at a charge of +3, by 0.25 and 1.09 eV in PBEsol. Its other charges were started only there, and on another site its levels may differ.", "VASP then ran HSE06 on four of the defect's structures and on the perfect cell, with the atoms held. Those are the states that were stable in r²SCAN or might become so, and the hybrid hasn't tested any other charge. The valence-band top is the perfect cell's highest level, moved by r²SCAN's step from its k-point to the true top, and the gap of 3.4 eV is HSE06's by our DFT code. These values leave out spin–orbit coupling, which narrows the ground state's gap by 0.02 eV.", "As the Fermi level rises through the gap, the defect's charge seems to go from +2 to +1, then 0. (+2/+1) lies 0.93 eV above the valence-band top and 2.45 eV below the conduction-band bottom. (+1/0) lies 2.62 eV above the valence-band top and 0.75 eV below the conduction-band bottom. No negative state was found to be stable in the gap.", "Counting from the valence-band top, the study from r²SCAN's energies, in the same gap, has (+2/+1) at 1.00 eV; (+1/0) at 2.57 eV.", "At a charge of +2, with one unpaired electron and 77% of the atoms' spin on one W, its nearest W (at first 1.78 Å away) moves about 0.05 Å inwards. At a charge of +1, its nearest W (at first 1.78 Å away) moves about 0.05 Å outwards. At a charge of 0, with one unpaired electron and 53% of the atoms' spin on one W, its nearest W (at first 1.78 Å away) moves by under 0.05 Å on average.", "At a charge of +2, HSE06 leaves a force of 0.8 eV/Å, net of any in the perfect cell, on an atom, so that state might gain up to some tenths of an eV by relaxing.", "The study in r²SCAN has these doubts, which the hybrid hasn't tested. A separate search, for the crystal's doping limits, found this defect lower, with a formation energy at the valence-band top of 5.34 eV at a charge of −1, 8.49 eV at −2 and 11.94 eV at −3, though perhaps on another site. So a stable charge or a level may be missing or wrong here.", "HSE06 often makes so wide a gap too narrow, by a few tenths of an eV or, in the widest, by over 2 eV, so levels may lie further from one edge or both than is given, and one just inside the true gap may be missed.", "The remaining notes are on the crystal's structure and ground state.", "The crystal lies 14 meV per atom above another structure of this formula, one from our own calculations in space group Pnma."]}, "run_times": {"this_property": ["Our DFT code, r²SCAN single point (20 atoms, 36 k-points): 11 s on 4 vCPUs (Intel Xeon 6975P-C).", "Our DFT code, HSE06 single point with band energies (20 atoms, 36 k-points, bands at 7 k-points): 3.3 min on 16 vCPUs (AMD EPYC).", "Our DFT code, r²SCAN single point with band energies (20 atoms, 75 k-points, bands at 4 k-points): 19 s on 4 vCPUs (Intel Xeon Platinum 8488C).", "Our DFT code, r²SCAN DFPT Γ-point phonons, permittivity and Born charges with their ground state (20 atoms, 48 k-points, further k-points of its own for the field's response): 5 s on one H100 GPU.", "pydefect, finite-size charge corrections, 14 runs: 2 to 3 s each on 4 vCPUs, summing to 29 s.", "Its runs, timed or not, include those on the perfect crystal, and the semilocal search for the defect's structures."]}}